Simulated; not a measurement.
{"formula": "Fe6O5F7", "space_group": "C2", "property": "relaxed structure and formation energy", "method": {"name": "r²SCAN+U (U = 2.5 eV on Fe)", "program": "dft", "known_error": "On oxides and halides with a U in our tests, it missed measured formation enthalpies by 0.03 eV per atom and volumes by 1% on average. Its competing phases and elements may have used any of our builds. Put on one zero, their energies agreed within 0.13 meV per atom in nine of ten, but about one magnetic run in fifty ended in another state."}, "notes": ["A learned potential took the relaxation's first steps, and DFT finished it. No distortion of lower symmetry was looked for, except any that an order of spins or orbitals brings, so the crystal may be unstable against one.", "The hull is built from a list of measured and predicted phases of these elements, in the same method. Most of those were relaxed by a learned potential and then loosely by DFT, which in a few left the potential's cell as it was.", "The energies of the metals with a U, and of O₂, F₂ and Cl₂, each have a shift that is fitted to measured formation enthalpies.", "In our tests on fluorides of Cr and Co, the method favoured the metal's higher valence by about 0.2 eV per metal atom, which bears on the energy above the hull.", "A label such as Fe1 counts that element's sites, in the structure's order.", "The formation energy is relative to Fe's fitted energy, O₂'s fitted energy and F₂'s fitted energy.", "In our tests on five chlorides and bromides, the gap in r²SCAN with a U was up to 1.5 eV too narrow. We have tested no fluoride, whose gap may be several eV too narrow.", "r²SCAN+U can choose the wrong magnetic order, or give one to a crystal that really has none."], "caution": "Some of these results are doubtful; see the notes after them.", "values": {"formation_energy_eV_per_atom": -2.155, "energy_above_hull_meV_per_atom": 34, "band_gap_eV": 1.12, "gap_is_direct": false, "least_direct_gap_eV": 1.16, "density_g_per_cm3": 4.51, "volume_Å3_per_atom": 11.21, "magnetic_order": "ferrimagnetic", "kind_of_order_is_decided_in_this_method": true, "net_moment_μB_per_formula_unit": 1.0, "dimensions_of_bonding": 3, "is_polar": true, "nearest_neighbours_Å": {"Fe–O": 1.84, "Fe–F": 1.98}, "neighbours": {"Fe1 and Fe3": "3 O at 1.87 to 1.97 Å and 3 F at 2.04 to 2.28 Å [FeO₃F₃ octahedron, uneven bonds, angles 75 to 107°]", "Fe2": "2 O at 1.95 Å (179° apart) and 4 F (2 at 2.16 and 2 at 2.17 Å) [FeO₂F₄ octahedron, angles 79 to 103°]", "Fe4": "2 O at 1.84 and 1.92 Å and 4 F at 1.98 to 2.08 Å [FeO₂F₄ octahedron, uneven bonds, angles 82 to 99°]", "O1 and O2": "3 Fe at 1.84 to 1.97 Å", "O3": "3 Fe (1 at 1.90, 1 at 1.94 and 1 at 1.95 Å)", "F1 and F4": "3 Fe at 2.05 to 2.28 Å", "F2 and F3": "3 Fe at 1.98 to 2.17 Å"}, "shortest_distances_of_other_pairs_Å": {"Fe–Fe": 2.84}, "lowest_mixture_of_other_formulas": [{"formula": "Fe2O3", "space_group": "R-3c", "share_of_atoms": 0.463, "formation_energy_eV_per_atom": -1.703, "structure_is_from": "the Materials Project"}, {"formula": "FeF3", "space_group": "R-3c", "share_of_atoms": 0.37, "formation_energy_eV_per_atom": -2.638, "structure_is_from": "the Materials Project"}, {"formula": "FeF2", "space_group": "P4_2/mnm", "share_of_atoms": 0.167, "formation_energy_eV_per_atom": -2.537, "structure_is_from": "the Materials Project"}], "energy_above_that_mixture_meV_per_atom": 34}, "structure": {"cell": {"a": 6.475, "b": 6.797, "c": 9.166, "beta": 90.49}, "sites": [["Fe", "2a", 0, 0, 0], ["Fe", "2b", 0, 0.5337, 0.5], ["Fe", "4c", 0.0122, 0.0385, 0.6548], ["Fe", "4c", 0.0347, 0.544, 0.1591], ["O", "2a", 0, 0.7243, 0], ["O", "4c", 0.1808, 0.034, 0.8352], ["O", "4c", 0.1994, 0.0374, 0.4964], ["F", "2a", 0, 0.3348, 0], ["F", "4c", 0.0078, 0.3348, 0.3156], ["F", "4c", 0.0069, 0.7384, 0.3193], ["F", "4c", 0.2138, 0.0288, 0.1651]], "relaxed_in": "r²SCAN+U (U = 2.5 eV on Fe)", "before_relaxation": {"source": "a calculated one from the Materials Project", "space_group": "C2", "cell": {"a": 6.614, "b": 6.879, "c": 9.326, "beta": 90.31}, "sites": [["Fe", "2a", 0, 0, 0], ["Fe", "2b", 0, 0.5266, 0.5], ["Fe", "4c", 0.0121, 0.0319, 0.6551], ["Fe", "4c", 0.0308, 0.5381, 0.1595], ["O", "2a", 0, 0.7168, 0], ["O", "4c", 0.1812, 0.0274, 0.835], ["O", "4c", 0.1951, 0.031, 0.4953], ["F", "2a", 0, 0.3278, 0], ["F", "4c", 0.0039, 0.3302, 0.3147], ["F", "4c", 0.0039, 0.7306, 0.3195], ["F", "4c", 0.211, 0.0246, 0.1657]]}}, "notes_on_the_results": {"notes": ["Through their 3 O and 3 F, Fe1 and Fe3 each share edges with 2 Fe, and corners with 8 Fe (Fe–O/F–Fe 121 to 143°). Through their 2 O and 4 F, Fe2 and Fe4 each share edges with 2 Fe, and corners with 8 Fe (Fe–O/F–Fe 121 to 143°).", "Another structure of this formula, one from the Materials Project in space group Pm, lies 10 meV per atom above the crystal.", "Occupations of the d shells' natural orbitals, out of 1 for each spin, with U = 2.5 eV on Fe: Fe1, majority 1.00, 0.99 × 3, 0.98 and minority 0.27, 0.17, 0.15, 0.10, 0.08; Fe2, majority 1.00 × 2, 0.99 × 2, 0.96 and minority 0.97, 0.15, 0.05 × 3; Fe3, majority 1.00 × 2, 0.99 × 3 and minority 0.29, 0.17, 0.13, 0.10 × 2; Fe4, majority 1.00, 0.99 × 4 and minority 0.25, 0.19, 0.14, 0.12, 0.07.", "The electrons with a U may settle in several states, and this is the lowest that a search found in this cell.", "The band gap is indirect, from the zone-boundary point k = (0, 1, 0.5) to the zone-boundary point k = (0, 0, 0.5). Both edges of the gap belong to the majority spin. The least direct gap within one spin lies at the zone-boundary point k = (0.5, 0.5, −0.5). Here k is in the reciprocal axes of the conventional cell."]}, "run_times": {"relaxation_and_ground_state": ["The learned potential PET-OMat, first guess at the structure, which DFT may not use (18 atoms): 13 s on 4 vCPUs (AMD EPYC).", "r²SCAN+U single point, 6 runs (18 atoms): from 14 s (100 k-points, light settings) to 41 s (50 k-points, spin-polarised) on 4 vCPUs (AMD EPYC), summing to 2.7 min.", "r²SCAN+U single point, 33 runs (spin-polarised): from 11 s (18 atoms, 100 k-points, light settings) to 44 s (36 atoms, 50 k-points, light settings) on 16 vCPUs, summing to 13 min.", "r²SCAN+U search for the lowest filling of the orbitals, 2 runs (18 atoms, 16 k-points, spin-polarised, light settings): 25 s to 2.7 min each on 4 vCPUs (AMD EPYC).", "r²SCAN+U relaxation, 2 runs (18 atoms, spin-polarised): 33 s (50 k-points, 9 steps) and 38 s (100 k-points, 8 steps) on 16 vCPUs (AMD EPYC).", "r²SCAN+U single point with band energies, 2 runs (18 atoms, 192 k-points, spin-polarised): 33 s (bands at 58 k-points) and 47 s (bands at 109 k-points) on 16 vCPUs (AMD EPYC).", "Together these used 4.5 vCPU-hours."]}}